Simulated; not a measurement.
{"formula": "Ba2AlAsSe5", "space_group": "Pnma", "property": "spin–orbit splittings at the band edges", "method": {"name": "r²SCAN with spin–orbit coupling", "program": "dft", "known_error": "In our tests on 11 semiconductors with no atom heavier than tellurium, r²SCAN's split-off energies were typically 5% under the measured ones (in Carrier and Wei, arXiv:cond-mat/0403409), while its gaps are usually too narrow, and its spin splittings have had only one test against measurement (Sakano et al., arXiv:1205.3005)."}, "notes": ["The bands, and so the gap, were made self-consistent with spin–orbit coupling, with no atom moved.", "The crystal has an inversion, which with time reversal keeps every level twofold, so no band's spins are split.", "Coordinates of k are in the reciprocal axes of the conventional cell.", "The remaining notes are on the crystal's structure and ground state.", "The gap in r²SCAN+rVV10 is typically 20 to 30% too narrow, by our tests."], "structure": {"cell": {"a": 12.698, "b": 8.993, "c": 9.229}, "sites": [["Ba", "8d", 0.174, 0.0064, 0.1322], ["Al", "4c", 0.4029, 0.25, 0.3334], ["As", "4c", 0.4614, 0.25, -0.0039], ["Se", "4c", 0.0097, 0.25, 0.9606], ["Se", "4c", 0.2237, 0.25, 0.3977], ["Se", "4c", 0.2871, 0.25, 0.8966], ["Se", "8d", 0.0578, 0.5458, 0.6731]], "relaxed_in": "r²SCAN+rVV10", "starting_structure": "a guess, made by putting other elements into another crystal's structure, and relaxing or resizing it with learned potentials"}, "values": {"r²SCAN_gap_without_the_coupling_eV": 2.42, "r²SCAN_gap_with_the_coupling_eV": 2.35, "valence_top_at": "Γ", "conduction_bottom_at": "near k = (0, 0, 0.25)", "valence_spin_splitting_meV": 0, "valence_spin_splitting_coefficient_α_eV_Å": 0, "conduction_spin_splitting_meV": 0, "conduction_spin_splitting_coefficient_α_eV_Å": 0}, "ground_state": {"method": "r²SCAN+rVV10", "program": "dft", "energy_above_hull_meV_per_atom": 0, "magnetic_order": "none"}, "notes_on_the_results": {"notes": ["Without the coupling, neither edge is a threefold level that lies clear of the other bands, so no split-off energy is given."]}, "run_times": {"this_property": ["r²SCAN single point (36 atoms, 8 k-points): 35 s on 4 vCPUs (Intel Xeon).", "r²SCAN single point (36 atoms, 36 k-points): 23 s on 16 vCPUs (Intel Xeon).", "r²SCAN single point with band energies, 4 runs (36 atoms, 8 k-points): from 14 s (bands at 7 k-points) to 57 s (bands at 48 k-points) on 16 vCPUs (Intel Xeon), summing to 2.4 min.", "r²SCAN+SOC single point with band energies (36 atoms, 8 k-points, with a search for the band edges over many further k-points): 2.1 min on 16 vCPUs (Intel Xeon).", "Together these used 80 vCPU-minutes."]}}